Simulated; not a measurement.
{"step": "Ti(N(CH3)2)2Cl2* + H* → Ti(N(CH3)2)Cl2* + HN(CH3)2*", "face": "C54-TiSi₂(111)", "about": "Part of a network of reactions for the thermal atomic layer deposition of TiSi2 on itself. The slab was cut from the crystal at rev-vdW-DF2's lattice (a = 4.805, b = 8.267, c = 8.541 Å), and is 6.9 Å thick, with its lowest 42% of atoms held and Si outermost. In rev-vdW-DF2 it had the lowest surface energy of 26 endings of 9 low-index faces that aren't polar, each in its smallest cell, at chemical potentials midway between those of the film's equilibria with its two neighbouring solids. In rev-vdW-DF2's tests of this slab with Cl, CO and an adatom, a finer k-mesh than the energies' moved an energy of adsorption by up to 0.01 eV (1.1%), a wider cell (where the site was the same) by 0.006 eV (0.5%), and more held layers by 0.04 eV (3.5%), where the percentages are of those energies' mean size. The film is taken to be this form of the crystal, though it may grow in another, or be amorphous.", "method": "Plane-wave PAW DFT in our DFT code. rev-vdW-DF2 made the structures and vibrations, from starts that learned potentials proposed, and r²SCAN+rVV10, optB88-vdW and RPBE are single points on those structures. optB88-vdW is close kin to rev-vdW-DF2, so their agreement shows little, and RPBE has no dispersion, so it binds large fragments too weakly. A star marks what is adsorbed. Each fragment is alone in its cell on a clean face, where a film that grows is crowded and rough. Energies are electronic, with no zero-point energy unless they say so. The slab is Ti24Si48, with its lowest 30 atoms held, in a cell of 1.36 nm² by 25 Å, with a dipole correction. Its k-mesh is 2×2 shifted for structures and 3×3 for energies, which are extrapolated from a Gaussian smearing of 0.2 eV. Each energy had a search for lower electronic states. rev-vdW-DF2's also tested for a magnet, and the other methods have spin only where it found one. Wavenumbers are with the slab held still, so by the reduced mass the stretch of a bond to one of its atoms is too low, by up to about half where that atom is much the lighter. Reactants and products are each at their lowest found, and apart, from runs that aren't among those timed here. For a metal complex that any cycle doses, a whole silane, H2, O2, O3 and N2O, that is only among the forms in which it lands from the gas. Atoms count as bonded within 1.22 times the sum of their covalent radii plus 0.1 Å, and hollows of different stacking aren't told apart.", "search": "The learned potential PET-MAD began 18 scans and 40 guesses with the bonds half made, and refined the lowest, which it also tried at 24 other places. Another learned potential climbed from 32 copies of the lowest tops. DFT tried 1 of the lowest paths, and a lower one may exist. Moves between sites and conformers are taken to be faster than the step. One calculator jumped between all these structures, which is the likely cause of any warning on its trajectory's energy.", "known_errors": ["Against 15 barriers of small molecules on Ru, Rh, Ir and NiAl, derived from measurements (three are those of functionals that match molecular beams, one of them RPBE), the mean absolute error was 0.41 eV (46% of the mean size) in rev-vdW-DF2, 0.50 (55%) in r²SCAN+rVV10, 0.35 (39%) in optB88-vdW and 0.16 (18%) in RPBE. On average rev-vdW-DF2 put the 7 from the gas 0.56 eV (77%) too low, the 5 splittings on the surface 0.29 eV (31%) too low and the 3 recombinations 0.28 eV (22%) too high. In rev-vdW-DF2, 29 differences between them of over 0.2 eV (0.87 on average) were 58% off, and 86% had the right sign. So rev-vdW-DF2 missed our pass mark (0.2 eV and 25%, with differences under 50% off and 85% right in sign). RPBE met it. Trends between faces are barely tested. No measured case had a halogen, a precursor or a large ligand, or was on Mo or a silicide.", "In all 26 whole reactions that were checked against tabulated enthalpies (of metal halides, carbonyls and RuO₄), all four methods put the way from the gaseous precursor to the film too far uphill, by a mean 1.6 to 1.9 eV a molecule (47% to 57% of the mean size). Their spread doesn't show this error, and how it's shared among the steps is unknown.", "A random 162 steps were searched again on PET-MAD alone, about three times as hard and from another seed. In rev-vdW-DF2 its top was over 0.1 eV lower (about 14% of a typical barrier) in 24, and that much higher in 11. Only 10 of the lower ones were converged saddles that lead to the products, and those were at most 0.5 eV lower.", "As a test of the program alone, VASP made r²SCAN+rVV10 single points on the same structures for 1099 steps of smaller fragments without spin. Its barriers differed from our DFT code's by a mean 0.004 eV (0.6% of their mean size), and by at most 0.03."], "outcome": "The top is a saddle that was converged on DFT's forces, with a negative curvature along its mode. DFT relaxations from its two sides gave the structures before and after it. Those could stop at 0.05 eV/Å, so either may be a shelf and no true minimum.", "top_above_the_reactants_eV": {"rev-vdW-DF2": 1.26, "r²SCAN+rVV10": 1.37, "optB88-vdW": 1.3, "RPBE": 1.16, "range": "0.21 eV, 17% of their mean size (0.11 eV without RPBE)"}, "reaction_energy_eV": {"rev-vdW-DF2": 0.19, "r²SCAN+rVV10": 0.23, "optB88-vdW": 0.24, "RPBE": -0.29, "range": "0.53 eV, 223% of their mean size (0.05 eV without RPBE)", "signs": "differ, but only by RPBE's"}, "rates": {"about": "By transition-state theory, at kT/h over the highest in free energy of the top and the two sides, with no tunnelling, diffusion or count of equivalent paths. Where two fragments meet, a constant is per site, and is to be multiplied by both coverages. The adsorbate's atoms vibrate harmonically on a rigid slab, with imaginary modes and those under 50 cm⁻¹ raised to that, which understates the entropy of what is loosely bound.", "°C": [200, 300, 400], "forward": {"rev-vdW-DF2_zero_point_change_to_the_top_eV": -0.08, "rev-vdW-DF2_prefactor_over_the_top_at_300_°C_per_s": "4.5e+13", "log10_rate_constant_per_s": {"rev-vdW-DF2": [1.1, 3.3, 5.0], "r²SCAN+rVV10": [-0.1, 2.4, 4.1], "optB88-vdW": [0.6, 3.0, 4.6], "RPBE": [2.1, 4.2, 5.7], "range": [2.2, 1.8, 1.6], "range_without_RPBE": [1.2, 0.9, 0.9]}}, "backward": {"rev-vdW-DF2_zero_point_change_to_the_top_eV": -0.2, "rev-vdW-DF2_prefactor_over_the_top_at_300_°C_per_s": "3.8e+11", "log10_rate_constant_per_s": {"rev-vdW-DF2": [2.3, 3.9, 5.1], "r²SCAN+rVV10": [1.5, 3.3, 4.6], "optB88-vdW": [2.4, 4.0, 5.2], "RPBE": [-1.8, 0.5, 2.2], "range": [4.2, 3.5, 3.0], "range_without_RPBE": [0.9, 0.7, 0.6]}}}, "in_rev-vdW-DF2": {"apart": {"Ti(N(CH3)2)2Cl2*": "Ti to 2 Si and 1 Ti; N to 1 Si (×2)", "H*": "H to 1 Si and 1 Ti", "Ti(N(CH3)2)Cl2*": "Ti to 2 Si and 1 Ti; N to 1 Si", "HN(CH3)2*": "N to 1 Si"}, "along_the_path": {"before": {"eV_against_the_top_on_the_structures_mesh": -1.2, "parting_Ti1–N6_Å": 2.3, "forming_N6–H22_Å": 3.27, "bonded": "Ti to 2 Si and 1 Ti; N to 1 Si (×2); H to 1 Si and 1 Ti"}, "top": {"eV_against_the_top_on_the_structures_mesh": 0.0, "parting_Ti1–N6_Å": 3.79, "forming_N6–H22_Å": 1.45, "bonded": "Ti to 3 Si and 1 Ti; N to 1 Si (×2); H to 1 Si and 1 Ti"}, "after": {"eV_against_the_top_on_the_structures_mesh": -0.67, "parting_Ti1–N6_Å": 3.89, "forming_N6–H22_Å": 1.04, "bonded": "Ti to 3 Si and 1 Ti; N to 1 Si (×2)"}}, "at_the_top": {"bonds_to_the_slab_Å": {"Ti1–Ti(s)": [2.72], "Ti1–Si(s)": [2.76, 3.06, 3.15], "N6–Si(s)": [1.91], "N15–Si(s)": [1.91], "H22–Si(s)": [1.9], "H22–Ti(s)": [2.06]}, "own_bonds_Å": {"C2–N6": 1.47, "N6–C7": 1.47, "Ti1–N15": 2.09, "C11–N15": 1.49, "N15–C16": 1.49, "Ti1–Cl20": 2.25, "Ti1–Cl21": 2.25}, "bader_charge_e": -0.87, "bader_charges_e": {"Ti1": 1.51, "C2": 0.28, "N6": -1.24, "C7": 0.3, "C11": 0.29, "N15": -1.36, "C16": 0.29, "Cl20": -0.59, "Cl21": -0.6}, "work_function_eV": {"clean": 4.68, "with_it": 4.11}, "d_band_centre_of_the_bonded_atoms_when_clean_eV": 1.13, "largest_move_of_a_slab_atom_Å": 0.28, "wavenumbers_cm-1": "1251i 35 51 65 83 87 98 111 136 149 168 176 188 196 213 234 245 257 262 280 286 300 365 396 413 426 479 484 854 872 873 1008 1011 1063 1071 1089 1101 1125 1127 1202 1206 1268 1377 1387 1402 1411 1417 1420 1426 1428 1437 1438 1444 1448 2911 2913 2915 2921 2981 2985 2987 2993 3018 3026 3027 3029", "structure_Å": "Ti1 0.00 0.00 1.74; C2 -0.99 -3.52 2.40; H3 -0.85 -2.85 3.26; H4 -0.09 -3.49 1.77; H5 -1.14 -4.55 2.77; N6 -2.17 -3.10 1.62; C7 -3.37 -3.09 2.48; H8 -3.55 -4.12 2.85; H9 -4.25 -2.76 1.91; H10 -3.22 -2.42 3.33; C11 0.01 2.92 2.67; H12 0.48 3.91 2.54; H13 -0.07 2.69 3.74; H14 -0.99 2.94 2.23; N15 0.85 1.89 2.00; C16 2.22 1.92 2.57; H17 2.19 1.64 3.63; H18 2.87 1.21 2.04; H19 2.65 2.93 2.47; Cl20 1.50 -1.30 2.80; Cl21 -1.88 0.15 2.98; H22 -2.17 -4.23 0.71; Ti(s) -0.42 -0.09 -0.95; Si(s) 1.48 -1.59 -0.54; Si(s) -2.02 -1.77 0.26; Si(s) 0.83 2.05 0.10; Ti(s) -3.30 -3.89 -0.98; Si(s) -1.42 -5.43 -0.56"}}, "run_times": ["a search for a fragment's poses with the learned potential PET-MAD (93 atoms): 564 s on 16 vCPUs (AMD EPYC).", "a search for a step's saddles with the learned potential PET-MAD (94 atoms): 2,854 s on 16 vCPUs (AMD EPYC).", "rev-vdW-DF2 search for a saddle and its ends in our DFT code, with the learned potential PET-MAD choosing the steps (94 atoms): 952 s on 16 vCPUs (AMD EPYC).", "rev-vdW-DF2 relaxation of a slab in our DFT code (72 atoms): 25 s on 16 vCPUs (AMD EPYC).", "rev-vdW-DF2 single point on a slab in our DFT code, with a search for lower electronic states, 3 runs (72 to 94 atoms): 14 to 316 s each on 16 vCPUs (AMD EPYC).", "r²SCAN+rVV10 single point on a slab in our DFT code, with a search for lower electronic states, 2 runs (72 to 94 atoms): 85 to 170 s each on 16 vCPUs (AMD EPYC).", "optB88-vdW single point on a slab in our DFT code, with a search for lower electronic states, 2 runs (72 to 94 atoms): 27 to 63 s each on 16 vCPUs (AMD EPYC).", "RPBE single point on a slab in our DFT code, with a search for lower electronic states, 2 runs (72 to 94 atoms): 19 to 52 s each on 16 vCPUs (AMD EPYC).", "searches for saddles and their ends with a learned potential, and not DFT (94 atoms): 23 s on one shared H100.", "rev-vdW-DF2 force constants of an adsorbate by finite differences in our DFT code, 4 runs (94 atoms): 579 to 859 s each on 16 vCPUs (AMD EPYC)."]}